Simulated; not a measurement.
{"step": "Cu(Cp)* + O* → Cu(cyclo[CCHCHCHCH])* + OH*", "abbreviations": {"Cp": "cyclopentadienyl, C5H5"}, "face": "Cu(111)", "about": "Part of a network of reactions for the thermal atomic layer deposition of Cu on itself. The slab was cut from the crystal at rev-vdW-DF2's lattice (a = 3.608 Å), and is 6.2 Å thick, with its lowest 50% of atoms held. In rev-vdW-DF2's tests of this slab with Cl, CO and an adatom, a finer k-mesh than the energies' moved an energy of adsorption by up to 0.02 eV (1.4%), a wider cell (where the site was the same) by 0.03 eV (2.2%), and more held layers by 0.04 eV (3.0%), where the percentages are of those energies' mean size.", "method": "Plane-wave PAW DFT in our DFT code. rev-vdW-DF2 made the structures and vibrations, from starts that learned potentials proposed, and r²SCAN+rVV10, optB88-vdW and RPBE are single points on those structures. optB88-vdW is close kin to rev-vdW-DF2, so their agreement shows little, and RPBE has no dispersion, so it binds large fragments too weakly. A star marks what is adsorbed. Each fragment is alone in its cell on a clean face, where a film that grows is crowded and rough. Energies are electronic, with no zero-point energy unless they say so. The slab is Cu64, with its lowest 32 atoms held, in a cell of 0.90 nm² by 22.5 Å, with a dipole correction. Its k-mesh is 2×2 shifted for structures and 4×4 shifted for energies, which are extrapolated from a Gaussian smearing of 0.2 eV. Each energy had a search for lower electronic states. rev-vdW-DF2's also tested for a magnet, and the other methods have spin only where it found one. Wavenumbers are with the slab held still, so by the reduced mass the stretch of a bond to one of its atoms is too low, by up to about half where that atom is much the lighter. Reactants and products are each at their lowest found, and apart, from runs that aren't among those timed here. Atoms count as bonded within 1.22 times the sum of their covalent radii plus 0.1 Å, and hollows of different stacking aren't told apart.", "search": "The learned potential PET-MAD began 18 scans and 40 guesses with the bonds half made, and refined the lowest, which it also tried at 24 other places. Another learned potential climbed from 32 copies of the lowest tops. DFT tried 4 of the lowest paths, and a lower one may exist. Moves between sites and conformers are taken to be faster than the step. One calculator jumped between all these structures, which is the likely cause of any warning on its trajectory's energy.", "known_errors": ["Against 15 barriers of small molecules on Ru, Rh, Ir and NiAl, derived from measurements (three are those of functionals that match molecular beams, one of them RPBE), the mean absolute error was 0.41 eV (46% of the mean size) in rev-vdW-DF2, 0.50 (55%) in r²SCAN+rVV10, 0.35 (39%) in optB88-vdW and 0.16 (18%) in RPBE. On average rev-vdW-DF2 put the 7 from the gas 0.56 eV (77%) too low, the 5 splittings on the surface 0.29 eV (31%) too low and the 3 recombinations 0.28 eV (22%) too high. In rev-vdW-DF2, 29 differences between them of over 0.2 eV (0.87 on average) were 58% off, and 86% had the right sign. So rev-vdW-DF2 missed our pass mark (0.2 eV and 25%, with differences under 50% off and 85% right in sign). RPBE met it. Trends between faces are barely tested. No measured case had a halogen, a precursor or a large ligand, or was on Mo or a silicide.", "In all 26 whole reactions that were checked against tabulated enthalpies (of metal halides, carbonyls and RuO₄), all four methods put the way from the gaseous precursor to the film too far uphill, by a mean 1.6 to 1.9 eV a molecule (47% to 57% of the mean size). Their spread doesn't show this error, and how it's shared among the steps is unknown.", "A random 162 steps were searched again on PET-MAD alone, about three times as hard and from another seed. In rev-vdW-DF2 its top was over 0.1 eV lower (about 14% of a typical barrier) in 24, and that much higher in 11. Only 10 of the lower ones were converged saddles that lead to the products, and those were at most 0.5 eV lower.", "As a test of the program alone, VASP made r²SCAN+rVV10 single points on the same structures for 1099 steps of smaller fragments without spin. Its barriers differed from our DFT code's by a mean 0.004 eV (0.6% of their mean size), and by at most 0.03."], "outcome": "The top is a saddle that was converged on DFT's forces, with a negative curvature along its mode. DFT relaxations from its two sides gave the structures before and after it. Those could stop at 0.05 eV/Å, so either may be a shelf and no true minimum.", "top_above_the_reactants_eV": {"rev-vdW-DF2": 1.03, "r²SCAN+rVV10": 1.07, "optB88-vdW": 1.08, "RPBE": 1.48, "range": "0.45 eV, 39% of their mean size (0.05 eV without RPBE)"}, "reaction_energy_eV": {"rev-vdW-DF2": 0.16, "r²SCAN+rVV10": 0.03, "optB88-vdW": 0.24, "RPBE": 0.86, "range": "0.83 eV, 257% of their mean size (0.21 eV without RPBE)", "signs": "too near zero to tell"}, "rates": {"about": "By transition-state theory, at kT/h over the highest in free energy of the top and the two sides, with no tunnelling, diffusion or count of equivalent paths. Where two fragments meet, a constant is per site, and is to be multiplied by both coverages. The adsorbate's atoms vibrate harmonically on a rigid slab, with imaginary modes and those under 50 cm⁻¹ raised to that, which understates the entropy of what is loosely bound.", "°C": [200, 300, 400], "forward": {"rev-vdW-DF2_zero_point_change_to_the_top_eV": -0.19, "rev-vdW-DF2_prefactor_over_the_top_at_300_°C_per_s": "1.7e+12", "log10_rate_constant_per_s": {"rev-vdW-DF2": [3.3, 4.9, 6.0], "r²SCAN+rVV10": [2.9, 4.6, 5.7], "optB88-vdW": [2.8, 4.5, 5.7], "RPBE": [-1.6, 0.9, 2.6], "range": [4.9, 4.0, 3.4], "range_without_RPBE": [0.5, 0.4, 0.3]}}, "backward": {"rev-vdW-DF2_zero_point_change_to_the_top_eV": -0.12, "rev-vdW-DF2_prefactor_over_the_top_at_300_°C_per_s": "4.5e+12", "log10_rate_constant_per_s": {"rev-vdW-DF2": [4.8, 6.1, 7.1], "r²SCAN+rVV10": [2.9, 4.6, 5.8], "optB88-vdW": [5.1, 6.4, 7.3], "RPBE": [7.3, 8.2, 8.9], "range": [4.4, 3.6, 3.1], "range_without_RPBE": [2.2, 1.8, 1.5]}}}, "in_rev-vdW-DF2": {"apart": {"Cu(Cp)*": "Cu to 3 Cu", "O*": "O to 3 Cu", "Cu(cyclo[CCHCHCHCH])*": "Cu to 3 Cu; C to 1 Cu (×3)", "OH*": "O to 3 Cu"}, "along_the_path": {"before": {"eV_against_the_top_on_the_structures_mesh": -0.95, "parting_C2–H3_Å": 1.1, "forming_H3–O12_Å": 2.34, "bonded": "Cu to 3 Cu; C to 1 Cu; O to 3 Cu"}, "top": {"eV_against_the_top_on_the_structures_mesh": 0.0, "parting_C2–H3_Å": 1.48, "forming_H3–O12_Å": 1.2, "bonded": "Cu to 3 Cu; C to 1 Cu (×2); O to 3 Cu"}, "after": {"eV_against_the_top_on_the_structures_mesh": -0.67, "parting_C2–H3_Å": 3.57, "forming_H3–O12_Å": 0.97, "bonded": "Cu to 3 Cu; C to 2 Cu; C to 1 Cu; O to 3 Cu"}}, "at_the_top": {"bonds_to_the_slab_Å": {"Cu1–Cu(s)": [2.37, 2.38, 2.59], "C2–Cu(s)": [2.07], "C10–Cu(s)": [2.2], "O12–Cu(s)": [1.94, 1.96, 2.16]}, "own_bonds_Å": {"C2–C4": 1.43, "Cu1–C6": 2.11, "C4–C6": 1.43, "Cu1–C8": 2.15, "C6–C8": 1.43, "C2–C10": 1.46, "C8–C10": 1.44, "H3–O12": 1.2}, "bader_charge_e": -1.0, "bader_charges_e": {"Cu1": 0.23, "C2": -0.34, "C4": -0.06, "C6": -0.14, "C8": -0.12, "C10": -0.16, "O12": -1.05}, "work_function_eV": {"clean": 5.02, "with_it": 4.61}, "d_band_centre_of_the_bonded_atoms_when_clean_eV": -2.44, "largest_move_of_a_slab_atom_Å": 0.2, "wavenumbers_cm-1": "1325i 51 77 97 117 149 159 187 263 306 324 400 424 583 610 692 758 795 810 816 841 983 992 1028 1064 1100 1159 1228 1264 1288 1342 1381 3028 3088 3101 3113", "structure_Å": "Cu1 0.00 0.00 1.88; C2 -3.12 -0.18 2.02; H3 -4.57 0.01 1.77; C4 -2.33 -1.13 2.74; H5 -2.49 -2.21 2.74; C6 -1.30 -0.47 3.48; H7 -0.66 -0.93 4.23; C8 -1.41 0.93 3.21; H9 -0.91 1.73 3.76; C10 -2.53 1.12 2.31; H11 -3.08 2.06 2.28; O12 -5.61 0.40 1.31; Cu(s) -0.84 -0.99 -0.10; Cu(s) 1.63 -0.90 0.08; Cu(s) 0.49 1.34 -0.03; Cu(s) -3.38 -0.91 0.10; Cu(s) -2.04 1.31 0.18; Cu(s) -6.00 -1.00 0.03; Cu(s) -7.21 1.31 0.18; Cu(s) -4.66 1.42 -0.06"}}, "doubts": ["Some of these results are doubtful; see the notes after them."], "notes_on_the_results": {"doubts": ["Cu(cyclo[CCHCHCHCH])* has a ring that lies on the slab, and holds its Cu by only one carbon, so it's well on the way to splitting."]}, "run_times": ["a search for a fragment's poses with the learned potential PET-MAD (75 atoms): 549 s on 16 vCPUs (AMD EPYC).", "a search for a step's saddles with the learned potential PET-MAD (76 atoms): 1,624 s on 16 vCPUs (Intel Xeon).", "rev-vdW-DF2 search for a saddle and its ends in our DFT code, with the learned potential PET-MAD choosing the steps, 2 runs (76 atoms): 472 to 823 s each on 16 vCPUs (AMD EPYC).", "rev-vdW-DF2 relaxation of a slab in our DFT code (64 atoms): 33 s on 16 vCPUs (AMD EPYC).", "rev-vdW-DF2 single point on a slab in our DFT code, with a search for lower electronic states, 3 runs (64 to 76 atoms): 61 to 459 s each on 16 vCPUs (AMD EPYC, Intel Xeon).", "r²SCAN+rVV10 single point on a slab in our DFT code, with a search for lower electronic states, 2 runs (64 to 76 atoms): 156 to 324 s each on 16 vCPUs (AMD EPYC, Intel Xeon).", "optB88-vdW single point on a slab in our DFT code, with a search for lower electronic states, 2 runs (64 to 76 atoms): 49 to 51 s each on 16 vCPUs (AMD EPYC).", "RPBE single point on a slab in our DFT code, with a search for lower electronic states, 2 runs (64 to 76 atoms): 42 to 54 s each on 16 vCPUs (AMD EPYC).", "searches for saddles and their ends with a learned potential, and not DFT (76 atoms): 18 s on one shared H100.", "rev-vdW-DF2 force constants of an adsorbate by finite differences in our DFT code, 2 runs (76 atoms): 604 to 1,036 s each on 16 vCPUs (AMD EPYC, Intel Xeon)."]}